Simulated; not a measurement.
{"formula": "Sc6CuSe2", "space_group": "P-62m", "property": "relaxed structure and formation energy", "method": {"name": "r²SCAN", "program": "dft", "known_error": "On compounds other than oxides and halides in our tests, it missed measured formation enthalpies by 0.06 eV per atom and volumes by 1.6% on average. Its competing phases and elements may have used any of our builds. Put on one zero, their energies agreed within 0.13 meV per atom in nine of ten, but about one magnetic run in fifty ended in another state."}, "notes": ["A learned potential took the relaxation's first steps, and DFT finished it. No distortion of lower symmetry was looked for, except any that an order of spins or orbitals brings, so the crystal may be unstable against one.", "The hull is built from a list of measured and predicted phases of these elements, in the same method. Most of those were relaxed by a learned potential and then loosely by DFT, which in a few left the potential's cell as it was.", "In our tests the cohesive energies of 22 transition metals missed by 0.4 eV per atom on average, and a compound carries its elements' errors in proportion.", "The states at the Fermi level are averaged over about 0.1 eV.", "A label such as Sc1 counts that element's sites, in the structure's order.", "The formation energy is relative to hcp Sc (ferromagnetic in r²SCAN, unlike the real metal; the moments lower that metal by about 40 meV per Sc atom), fcc Cu and trigonal Se.", "Our list of phases has no other structure of this formula, so none was compared."], "caution": "Some of these results are doubtful; see the notes after them.", "structure": {"cell": {"a": 7.483, "c": 3.686}, "sites": [["Sc", "3f", 0.4006, 0, 0], ["Sc", "3g", 0.7472, 0, 0.5], ["Cu", "1a", 0, 0, 0], ["Se", "2d", "1/3", "2/3", 0.5]], "relaxed_in": "r²SCAN", "before_relaxation": {"source": "a calculated one from the Open Quantum Materials Database", "space_group": "P-62m", "cell": {"a": 7.521, "c": 3.659}, "sites": [["Sc", "3f", 0.4023, 0, 0], ["Sc", "3g", 0.746, 0, 0.5], ["Cu", "1a", 0, 0, 0], ["Se", "2d", "1/3", "2/3", 0.5]]}}, "values": {"formation_energy_eV_per_atom": -0.803, "energy_above_hull_meV_per_atom": 82, "cohesive_energy_eV_per_atom": 4.48, "band_gap_eV": 0.0, "states_at_fermi_level_per_eV_per_atom": 0.95, "unenhanced_sommerfeld_coefficient_mJ_per_K2_per_mol_of_atoms": 2.23, "density_g_per_cm3": 4.56, "volume_Å3_per_atom": 19.87, "magnetic_order": "ferromagnetic", "kind_of_order_is_decided_in_this_method": false, "net_moment_μB_per_formula_unit": 0.61, "dimensions_of_bonding": 3, "is_polar": false, "nearest_neighbours_Å": {"Sc–Cu": 2.64, "Sc–Se": 2.84}, "neighbours": {"Sc1": "4 Se at 2.94 Å, 1 Cu at 3.00 Å and 8 Sc (2 at 3.18, 4 at 3.21 and 2 at 3.69 Å)", "Sc2": "2 Cu at 2.64 Å, 2 Se at 2.84 Å and 10 Sc (8 at 3.18 to 3.28 and 2 at 3.69 Å)", "Cu": "9 Sc (6 at 2.64 and 3 at 3.00 Å) [tricapped trigonal prism]", "Se": "9 Sc (3 at 2.84 and 6 at 2.94 Å)"}, "shortest_distances_of_other_pairs_Å": {"Cu–Cu": 3.69}, "lowest_mixture_of_other_formulas": [{"formula": "ScSe", "space_group": "P6_3/mmc", "share_of_atoms": 0.444, "formation_energy_eV_per_atom": -1.836, "structure_is_by_analogy": true}, {"formula": "Sc2Cu", "space_group": "Pnma", "share_of_atoms": 0.333, "formation_energy_eV_per_atom": -0.205, "structure_is_by_analogy": true}, {"formula": "Sc", "share_of_atoms": 0.222}], "energy_above_that_mixture_meV_per_atom": 82}, "notes_on_the_results": {"notes": ["Through its 4 Se, Sc1 shares edges with 8 Sc, and corners with 16 Sc (Sc–Se–Sc 67 to 141°). Through its 2 Se, Sc2 shares edges with 2 Sc, and corners with 12 Sc (Sc–Se–Sc 67 to 141°). That count leaves out Cu.", "The ScSe in the mixture lies 33 meV per atom below a measured form, which is in space group Fm-3m (COD 1537916).", "The magnetic order is undecided, since the lowest states are too close to rank with confidence. DFT often gives a metal weak moments that the real one lacks, so this one's may not be real."]}, "run_times": {"relaxation_and_ground_state": ["The learned potential PET-MAD, first guess at the structure, which DFT may not use (9 atoms): 11 s on 4 vCPUs (Intel Xeon).", "r²SCAN single point, 10 runs (9 atoms): from 9 s (297 k-points, light settings) to 83 s (686 k-points, spin-polarised) on 4 vCPUs (AMD EPYC), summing to 6.0 min.", "r²SCAN single point, 2 runs (18 atoms, spin-polarised, light settings): 48 s (162 k-points) and 81 s (198 k-points) on 16 vCPUs (AMD EPYC).", "r²SCAN relaxation, 2 runs (9 atoms): 12 s (686 k-points, 4 steps) and 21 s (250 k-points, spin-polarised, 5 steps) on 16 vCPUs (AMD EPYC).", "r²SCAN single point with band energies (9 atoms, 686 k-points, bands at 132 k-points, spin-polarised): 37 s on 16 vCPUs (AMD EPYC).", "Together these used 78 vCPU-minutes."]}}